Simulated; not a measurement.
{"formula": "FrMg4Sb3", "space_group": "P4/mmm", "property": "electric field gradients and quadrupole couplings", "method": {"name": "r²SCAN+rVV10", "program": "dft", "known_error": "In our tests on 74 crystals, 83 quadrupole couplings of various elements lay typically 10% from the measured ones, and within 25% four times in five, though small ones can be far off."}, "notes": ["The gradients are for atoms at rest. Vzz is the tensor's principal value of largest size. A coupling is the size of eQVzz/h, for the isotope's tabulated quadrupole moment Q (Stone, IAEA, INDC(NDS)-0833, 2021). A site's number counts its element's sites in the structure's order.", "Spin–orbit coupling is left out, which can move the gradients at and beside Sb. In our tests it moved some heavy elements' by next to nothing, and Bi's in Bi₂Se₃ by over half.", "We haven't compared a gradient at Fr with measurement, so the known error doesn't cover it.", "The remaining notes are on the crystal's structure and ground state.", "Nearly all the compounds of Fr from which the hull is built are copies of like elements' compounds, so a missing competing phase is likelier than usual.", "The gap in r²SCAN+rVV10 is typically 20 to 30% too narrow, by our tests.", "With spin–orbit coupling a gap in r²SCAN+rVV10 is usually too narrow, so it needn't be nearer the real one than the gap without."], "values": {"sites": {"Fr": {"Vzz_1e21_V_per_m2": -2.94, "asymmetry": 0.0}, "Mg": {"Vzz_1e21_V_per_m2": -1.67, "asymmetry": 0.32, "isotope": "25Mg", "quadrupole_coupling_size_MHz": 8.02, "highest_NQR_line_MHz": 2.36}, "Sb1": {"Vzz_1e21_V_per_m2": 0.33, "asymmetry": 0.0, "Vzz_axis": "along c", "isotope": "121Sb", "quadrupole_coupling_size_MHz": 4.36, "highest_NQR_line_MHz": 1.31}, "Sb2": {"Vzz_1e21_V_per_m2": -0.5, "asymmetry": 0.0, "Vzz_axis": "along c", "isotope": "121Sb", "quadrupole_coupling_size_MHz": 6.63, "highest_NQR_line_MHz": 1.99}}}, "structure": {"cell": {"a": 4.725, "c": 11.499}, "sites": [["Fr", "1a", 0, 0, 0], ["Mg", "4i", 0, 0.5, 0.3421], ["Sb", "1b", 0, 0, 0.5], ["Sb", "2h", 0.5, 0.5, 0.2094]], "relaxed_in": "r²SCAN+rVV10", "starting_structure": "a guess, made by putting other elements into another crystal's structure, with its cell estimated from like compounds, by learned potentials and a fit to DFT's volumes"}, "ground_state": {"method": "r²SCAN+rVV10", "program": "dft", "energy_above_hull_meV_per_atom": 0, "magnetic_order": "none"}, "notes_on_the_results": {"notes": ["By Löwdin's projections, Sb1's p orbital along the axis of Vzz holds 1.68 electrons, and the two across it 1.68 each on average; Sb2's p orbital along the axis of Vzz holds 1.62 electrons, and the two across it 1.59 each on average. These counts move charge from anions to cations, so they compare only between sites with like neighbours, and to about 0.03 electron. In our tests an imbalance of under 0.2 electron followed the gradient poorly."]}, "run_times": {"this_property": ["r²SCAN+rVV10 single point with electric field gradients (8 atoms, 144 k-points): 34 s on 4 vCPUs (Intel Xeon).", "r²SCAN+rVV10 single point (8 atoms, 144 k-points): 24 s on 4 vCPUs (Intel Xeon).", "Together these used 3.9 vCPU-minutes."]}}